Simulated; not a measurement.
{"material": "amorphous Zr₂Al₂O₇", "defect": "F in place of O", "method": "These results are calculated by density functional theory, in the hybrid HSE06 unless a key names another functional. The film is modelled by 6 periodic cells, with no surface, which were chosen from 8 for a low energy and a wide gap. First the learned potential PET-MAD-S 1.6 quenched them from the melt at about 60 K/ps, with springs to keep hot anions from pairing. r²SCAN then aged each by keeping whichever of over 100 local disturbances lowered it, and r²SCAN+rVV10 relaxed it to zero stress. Plain r²SCAN then relaxed its atoms once more. Each site is a random O atom of a cell. The film only relaxes about the defect, and isn't melted or annealed with it, so an impurity that was there during growth may be bonded otherwise. Our plane-wave PAW DFT code relaxed each charge at fixed volume and spin, first in r²SCAN (500 eV) from distorted starts and from the neighbouring charges' structures, and then in HSE06 (450 eV) from the best of those, at Γ. Spin–orbit coupling and zero-point motion are left out. Charged cells have Kumagai and Oba's correction, and vertical levels that of Gake et al., both in our own code, with the film's dielectric constants from perturbation theory in r²SCAN, at Γ in one to three of its cells.", "known_error": "In our tests, mostly on vacancies, H and main-group guests in oxides and nitrides, a site's thermodynamic level in HSE06 moved by 0.05 eV in VASP at the same structures (root mean square), by 0.2 in a cell four times as large, and by 0.2 with 60% more starts, which moved a mean of six sites by 0.1. Most hardly moved, and a few by 1 eV or more. Those starts moved HSE06's vertical levels by 0.4 eV, and formation energies in both HSE06 and r²SCAN by 0.2, apart from two sites in Si₃N₄. Where we compared them, HSE06's gaps of such cells lay from about 1.5 eV under measured ones (SiO₂ and AlN) to about 1 over (Nb₂O₅), so whether a level near an edge is in a real film's gap isn't settled.", "check_against_measurements": "In HSE06, eleven vertical levels in amorphous oxides were 0.9 eV from measured absorption, photoemission and detrapping energies (root mean square), which misses our bar of 0.6, though an absorption also has the attraction that these leave out. The error in a change was 1.2 eV, against 2.1 for predicting none. HSE06's thermodynamic levels in two silicate glasses failed against redox potentials in melts: under 80% of pairs were in order, and changes were worse than predicting none. A melt compensates each charge and these cells don't, and the errors follow the defect's charge, by about 1 eV for each unit.", "definitions": "A level is the Fermi level at which two relaxed charges are equal in energy, whatever barrier lies between them. A vertical level keeps the atoms of its first charge, and has no attraction between electron and hole. Each method's edges are its own highest filled and lowest empty levels of the same cell with nothing added. They can be tail states, and they and the film's own traps can lie on the miscoordinated atoms that a fast quench leaves. U is the level at which a charge gains an electron less that at which it loses one. It is given only at sites where every carrier is on or beside the defect, so its mean needn't be the difference of the mean levels. A carrier counts as spread if under about half of it lies in a sphere of 15 atoms' volume. So small a cell can't hold a shallow, hydrogen-like state. A state with no unpaired electron is spin-restricted. Each method has its own state of each charge, which is the lowest that it found, except that one with a spread carrier has to be 0.7 eV lower to count, and one with a carrier trapped elsewhere 0.5 eV. Charges that weren't tried can be lower, as the film itself can trap further carriers. A bond is any contact within 0.45 Å of the covalent radii's sum that no third atom bridges at over 80°. Formation energies have the Fermi level at the method's own valence edge, and exchange atoms with F₂ molecules and O₂ molecules. They leave out what the glass itself gained, where undoing the defect shows a gain. An atom's spin or share is that in its Voronoi cell.", "charges_tried": ["+1", "0", "−1"], "site": "2 of 6", "place_angstrom": [0.67, 1.4, 7.9], "bonds_of_the_O_that_was_there_in_r2scan": "Al at 1.79, Al at 1.82, Zr at 2.30 Å", "the_host_cells_atoms_by_number_of_bonds_in_r2scan": {"Al": {"4": 7, "5": 10, "6": 3}, "O": {"2": 1, "3": 44, "4": 24, "5": 1}, "Zr": {"5": 1, "6": 4, "7": 10, "8": 5}}, "structure_before_relaxing_made_from_the_r2scan_host": {"lattice_angstrom": [[10.906, -0.056, -0.169], [-0.057, 10.584, 0.031], [-0.17, 0.031, 10.558]], "positions_angstrom": {"Al1": [3.55, 3.93, 9.39], "Al2": [6.1, 5.06, 1.66], "Al3": [6.37, 8.73, 8.16], "Al4": [2.34, 6.41, 5.36], "Al5": [7.37, 2.56, -0.12], "Al6": [3.26, 8.27, 7.89], "Al7": [9.19, 10.02, 7.3], "Al8": [7.34, 7.09, 10.39], "Al9": [6.21, 3.18, 7.43], "Al10": [3.85, 9.82, 2.45], "Al11": [1.69, 1.82, 9.35], "Al12": [5.55, 7.2, 3.31], "Al13": [10.15, 10.46, 10.35], "Al14": [8.52, 5.2, 7.94], "Al15": [10.39, 1.71, 5.35], "Al16": [9.75, 10.48, 2.83], "Al17": [2.32, 9.44, 0.17], "Al18": [3.51, 9.02, 5.2], "Al19": [0.51, 7.87, 9.12], "Al20": [1.7, 11.08, 6.83], "O21": [8.63, 7.05, 11.61], "O22": [9.28, 9.27, 5.56], "O23": [7.06, 4.76, 7.01], "O24": [3.32, 0.02, 4.25], "O25": [10.43, 8.75, 7.73], "O26": [4.67, 5.93, 2.3], "O27": [8.99, 6.41, 6.73], "O28": [6.18, 1.02, -0.25], "O29": [7.41, 1.8, 1.68], "O30": [6.36, 7.21, 7.3], "O31": [5.49, 0.22, 2.3], "O32": [6.04, 6.27, 0.26], "O33": [1.94, 3.55, 8.69], "O34": [9.99, 4.17, 8.03], "O35": [9.24, 3.93, 2.27], "O36": [2.39, 9.46, 6.8], "O37": [4.09, 9.04, 0.71], "O38": [6.7, 1.2, 4.71], "O39": [6.93, 7.88, 4.49], "O40": [4.21, 8.38, 3.57], "O41": [0.64, 4.02, 0.69], "O42": [9.15, 10.62, 1.08], "O43": [0.5, 9.16, -0.08], "O44": [4.7, 9.33, 8.39], "O45": [0.96, 0.86, 5.25], "O46": [6.14, 3.69, 0.49], "O47": [4.06, 6.75, 8.67], "O48": [0.84, 3.34, 3.15], "O49": [7.54, 2.78, 8.6], "O50": [1.65, 8.02, 4.74], "O51": [10.92, 3.38, 5.59], "O52": [9.26, 1.2, 6.61], "O53": [9.32, 6.59, 4.29], "O54": [0.88, 6.72, 7.64], "O55": [3.35, 5.02, 0.09], "O56": [2.49, 0.24, 9.57], "O57": [-0.05, 6.53, 10.08], "O58": [3.41, 3.38, 2.35], "O59": [6.54, 8.3, 1.95], "O60": [11.32, 0.77, 2.28], "O61": [11.07, 1.51, 10.19], "O62": [7.11, 5.95, 2.95], "O63": [2.27, 8.2, 9.41], "O64": [4.89, 4.11, 8.3], "O65": [5.38, 5.88, 4.95], "O66": [2.07, 9.42, 2.02], "O67": [2.35, 6.92, 1.37], "O68": [2.64, 5.55, 3.83], "O69": [3.66, 2.33, 10.12], "O70": [8.97, 2.99, 10.47], "O71": [9.2, 0.17, 8.93], "O72": [9.46, 1.5, 3.8], "O73": [3.62, 7.45, 6.23], "O74": [7.02, 8.71, 9.83], "O75": [3.27, 2.56, 4.76], "O76": [5.43, 3.31, 5.74], "O77": [3.28, 1.29, 7.22], "O78": [8.42, 4.11, 4.71], "O79": [0.2, 5.95, 2.46], "O80": [8.19, 5.76, 9.53], "O81": [10.3, 8.76, 2.85], "O82": [5.84, 3.52, 2.98], "O83": [8.05, 9.89, 3.18], "O84": [5.15, 9.82, 5.7], "O85": [5.7, 1.45, 7.48], "O86": [7.44, 9.72, 7.21], "O87": [2.92, 5.02, 6.4], "O88": [0.59, 5.84, 5.43], "O89": [3.26, 0.96, 1.84], "Zr90": [4.24, 4.26, 4.19], "Zr91": [4.08, 6.97, 0.2], "Zr92": [8.42, 7.77, 2.87], "Zr93": [4.92, 5.83, 7.11], "Zr94": [7.63, 2.58, 3.56], "Zr95": [2.12, 1.52, 3.42], "Zr96": [1.18, 7.86, 2.78], "Zr97": [10.49, 2.47, 1.46], "Zr98": [7.51, 5.91, 5.24], "Zr99": [4.69, 1.32, 5.65], "Zr100": [6.97, 10.15, 1.22], "Zr101": [7.13, 9.82, 5.18], "Zr102": [10.48, 7.59, 5.98], "Zr103": [9.57, 2.16, 8.51], "Zr104": [4.47, 0.68, 8.89], "Zr105": [0.96, 4.65, 7.22], "Zr106": [4.93, 2.12, 1.46], "Zr107": [10.36, 4.63, 3.93], "Zr108": [2.13, 4.92, 1.82], "Zr109": [9.77, 5.38, 10.95], "F110": [0.67, 1.4, 7.9]}}, "gap_in_hse06_ev": 5.45, "gap_in_r2scan_ev": 4.21, "levels": [{"charges": "+1/0", "above_valence_edge_in_hse06_ev": 4.58, "below_conduction_edge_in_hse06_ev": 0.87, "above_valence_edge_in_r2scan_ev": 3.73, "notes_on_hse06": ["Here a carrier lies mainly on the film's atoms beyond the defect's first neighbours at charge 0, in a trap that the film has anyway or that the defect made."]}, {"charges": "0/−1", "above_valence_edge_in_hse06_ev": 4.49, "below_conduction_edge_in_hse06_ev": 0.95, "above_valence_edge_in_r2scan_ev": 3.72, "notes_on_hse06": ["Here a carrier lies mainly on the film's atoms beyond the defect's first neighbours at charge 0 and −1, in a trap that the film has anyway or that the defect made."]}, {"charges": "+1/−1", "above_valence_edge_in_hse06_ev": 4.54, "below_conduction_edge_in_hse06_ev": 0.91, "above_valence_edge_in_r2scan_ev": 3.73, "notes_on_hse06": ["Here a carrier lies mainly on the film's atoms beyond the defect's first neighbours at charge −1, in a trap that the film has anyway or that the defect made."]}], "states_in_hse06": [{"charge": "+1", "unpaired_electrons": 0, "lowest_of_the_charges_tried_at_fermi_levels": "below 4.54 eV", "formation_energy_in_hse06_ev": -3.81, "formation_energy_in_r2scan_ev": -2.89, "correction_included_in_hse06_ev": 0.09, "bonds_of_the_added_F": "Al at 1.87, Al at 1.91 Å", "unpaired_electrons_tried_in_either_method": [0], "starts": {"HSE06": 2, "r²SCAN": 9}, "largest_force_ev_per_angstrom": 0.037, "relaxed_positions_of_atoms_that_moved_over_0.15_angstrom": {"Al10": [3.93, 9.73, 2.26], "Al20": [1.95, 10.95, 6.47], "O24": [3.11, 0.11, 4.76], "O33": [1.87, 3.43, 8.61], "O36": [2.34, 9.32, 6.85], "O50": [1.78, 8.01, 4.65], "O89": [3.34, 0.9, 2.1], "Zr103": [9.38, 2.24, 8.57], "F110": [0.91, 1.08, 7.83]}}, {"charge": "0", "unpaired_electrons": 1, "carriers": "some trapped elsewhere in the film", "formation_energy_in_hse06_ev": 0.77, "formation_energy_in_r2scan_ev": 0.85, "bonds_of_the_added_F": "Al at 1.88, Al at 1.89 Å", "atoms_with_most_spin": [{"atom": "Zr106", "spin": 0.31, "from_the_added_atom_angstrom": 6.0, "bonds": "O at 2.07, O at 2.15, O at 2.17, O at 2.24, O at 2.27, O at 2.36, O at 2.49, O at 2.56 Å"}, {"atom": "Zr99", "spin": 0.18, "from_the_added_atom_angstrom": 4.4, "bonds": "O at 2.11, O at 2.12, O at 2.12, O at 2.14, O at 2.17, O at 2.22, O at 2.25 Å"}], "other_minima": [{"uncorrected_energy_over_this_in_hse06_ev": 0.13, "unpaired_electrons": 1}], "unpaired_electrons_tried_in_either_method": [1], "starts": {"HSE06": 5, "r²SCAN": 14}, "largest_force_ev_per_angstrom": 0.037, "relaxed_positions_of_atoms_that_moved_over_0.15_angstrom": {"Al8": [7.32, 7.21, 10.58], "Al10": [3.96, 9.67, 2.23], "Al11": [1.82, 1.71, 9.35], "Al12": [5.44, 7.03, 3.47], "Al20": [1.96, 10.96, 6.47], "O21": [8.74, 6.96, 11.69], "O24": [3.12, 0.11, 4.72], "O30": [6.37, 7.2, 7.09], "O31": [5.58, 0.03, 2.18], "O33": [1.86, 3.42, 8.6], "O37": [4.12, 8.87, 0.61], "O42": [9.27, 10.76, 1.08], "O52": [9.39, 1.26, 6.7], "O59": [6.91, 8.33, 1.55], "O74": [7.15, 8.68, 9.65], "O75": [3.12, 2.63, 4.95], "O82": [5.92, 3.65, 2.97], "O89": [3.36, 0.82, 2.05], "Zr100": [7.13, 10.24, 1.1], "Zr103": [9.39, 2.25, 8.59], "Zr106": [4.98, 2.05, 1.67], "F110": [0.94, 1.05, 7.83]}}, {"charge": "−1", "unpaired_electrons": 0, "carriers": "some trapped elsewhere in the film", "lowest_of_the_charges_tried_at_fermi_levels": "above 4.54 eV", "formation_energy_in_hse06_ev": 5.26, "formation_energy_in_r2scan_ev": 4.57, "correction_included_in_hse06_ev": 0.22, "bonds_of_the_added_F": "Al at 1.86, Al at 1.91 Å", "shortest_new_or_shortened_unbridged_contacts_between_the_films_cations": ["Zr99–Zr106 at 3.89 Å"], "trapped_pairs": [{"what": "a pair of electrons", "mainly_on": [{"atom": "Zr106", "share": 0.23, "from_the_added_atom_angstrom": 6.0, "bonds": "O at 2.08, O at 2.15, O at 2.19, O at 2.26, O at 2.26, O at 2.28, O at 2.63, O at 2.69, Zr at 3.89 Å"}, {"atom": "Zr99", "share": 0.15, "from_the_added_atom_angstrom": 4.5, "bonds": "O at 2.12, O at 2.14, O at 2.16, O at 2.16, O at 2.20, O at 2.22, O at 2.23, Zr at 3.89 Å"}, {"atom": "Zr94", "share": 0.11, "from_the_added_atom_angstrom": 6.1, "bonds": "O at 1.97, O at 2.06, O at 2.08, O at 2.11, O at 2.25, O at 2.67 Å"}]}], "other_minima": [{"uncorrected_energy_over_this_in_hse06_ev": 0.4, "unpaired_electrons": 2}], "unpaired_electrons_tried_in_either_method": [0, 2], "starts": {"HSE06": 3, "r²SCAN": 20}, "largest_force_ev_per_angstrom": 0.036, "relaxed_positions_of_atoms_that_moved_over_0.15_angstrom": {"Al8": [7.34, 7.25, 10.61], "Al10": [3.95, 9.68, 2.23], "Al11": [1.81, 1.73, 9.35], "Al12": [5.45, 7.04, 3.44], "Al20": [1.96, 10.97, 6.45], "O21": [8.78, 7.04, 11.68], "O24": [3.09, 0.1, 4.71], "O29": [7.26, 1.82, 1.83], "O31": [5.58, -0.01, 2.19], "O33": [1.83, 3.44, 8.59], "O35": [9.33, 4.04, 2.21], "O36": [2.32, 9.31, 6.81], "O37": [4.11, 8.88, 0.61], "O38": [6.91, 1.1, 5.01], "O42": [9.25, 10.77, 1.12], "O50": [1.81, 7.99, 4.61], "O52": [9.4, 1.26, 6.73], "O54": [0.73, 6.69, 7.67], "O59": [6.9, 8.32, 1.58], "O68": [2.73, 5.42, 3.87], "O69": [3.54, 2.25, 9.99], "O70": [8.87, 2.86, 10.56], "O74": [7.14, 8.74, 9.72], "O75": [3.13, 2.63, 5.02], "O76": [5.62, 3.26, 5.64], "O82": [5.94, 3.8, 2.9], "O87": [2.84, 5.09, 6.53], "O89": [3.37, 0.84, 2.07], "Zr90": [4.29, 4.05, 4.2], "Zr94": [7.36, 2.55, 3.75], "Zr100": [7.12, 10.25, 1.13], "Zr103": [9.39, 2.25, 8.61], "Zr106": [5.02, 2.07, 1.77], "F110": [0.94, 1.07, 7.84]}}]}